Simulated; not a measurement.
{"formula": "C12H11Br2NO2", "space_group": "P-1", "property": "band gap under pressure", "method": {"name": "r²SCAN+rVV10, from cells of slightly less and more volume with the shape and atoms relaxed, at 0 K", "program": "dft", "known_error": "In our tests of r²SCAN on nine mostly stiff crystals without moments, the gap's dE/d ln V was on average 1.0 eV from the measured one and its dE/dP 7 meV per GPa, though a soft crystal's error per GPa can be many times that."}, "notes": ["Its molecules, chains or layers are only weakly bound to one another, so the modulus, and any slope per GPa, is rough.", "The remaining notes are on the crystal's structure and ground state.", "In a crystal of molecules, the gap in r²SCAN+rVV10 was typically 35 to 45% narrower than by G₀W₀ in our tests."], "values": {"gap_slope_with_pressure_meV_per_GPa": -94.8, "gap_slope_with_log_volume_eV": 1.21, "least_direct_gap_slope_with_log_volume_eV": 1.21, "hydrostatic_bulk_modulus_GPa": 12.8}, "structure": {"cell": {"a": 7.241, "b": 7.599, "c": 11.144, "alpha": 92.63, "beta": 99.4, "gamma": 103.56}, "sites": [["C", "2i", 0.0999, 0.2881, 0.1792], ["C", "2i", 0.1706, 0.48, 0.2157], ["C", "2i", 0.1903, 0.3512, 0.9842], ["C", "2i", 0.1998, 0.2751, 0.871], ["C", "2i", 0.22, 0.1284, 0.6319], ["C", "2i", 0.2403, 0.6053, 0.1396], ["C", "2i", 0.2512, 0.5384, 0.0191], ["C", "2i", 0.2771, 0.3872, 0.7853], ["C", "2i", 0.2887, 0.0897, 0.5146], ["C", "2i", 0.3055, 0.8047, 0.1747], ["C", "2i", 0.3231, 0.6506, 0.9316], ["C", "2i", 0.3355, 0.5771, 0.8195], ["H", "2i", 0.0621, 0.0937, 0.6191], ["H", "2i", 0.1437, 0.1299, 0.8491], ["H", "2i", 0.2435, 0.9443, 0.4867], ["H", "2i", 0.2186, 0.8774, 0.1154], ["H", "2i", 0.2291, 0.1609, 0.4407], ["H", "2i", 0.2944, 0.8385, 0.2686], ["H", "2i", 0.2674, 0.0437, 0.7013], ["H", "2i", 0.3362, 0.4068, 0.6146], ["H", "2i", 0.3694, 0.7964, 0.9526], ["H", "2i", 0.4463, 0.1315, 0.5285], ["H", "2i", 0.4554, 0.8551, 0.1635], ["O", "2i", 0.029, 0.1704, 0.2395], ["O", "2i", 0.1146, 0.2331, 0.062], ["N", "2i", 0.2977, 0.318, 0.6762], ["Br", "2i", 0.1577, 0.5441, 0.38], ["Br", "2i", 0.4348, 0.7325, 0.7045]], "relaxed_in": "r²SCAN+rVV10", "starting_structure": "a measured one from the Crystallography Open Database"}, "ground_state": {"method": "r²SCAN+rVV10", "program": "dft", "energy_above_hull_meV_per_atom": 248, "band_gap_eV": 2.22, "magnetic_order": "none"}, "notes_on_the_results": {"notes": ["With 2% less and more volume (steps of 0.02 in ln V), and the shape and atoms relaxed, the pressure changes by +0.28 and −0.23 GPa, which is a bulk modulus of 12.8 GPa. Each 1% of volume changes a by 0.52%, b by 0.33% and c by 0.14%, and the angles too.", "The r²SCAN+rVV10 gap changes by −25 meV when squeezed and by +24 meV when stretched, so dE/d ln V is 1.21 eV and dE/dP is −94.8 meV per GPa.", "The gap stays direct, so the least direct gap has nearly the same slope.", "The remaining notes are on the crystal's structure and ground state.", "Its volume ends 7% smaller than in the measured structure from which it began. The calculation leaves out thermal and zero-point expansion."]}, "run_times": {"this_property": ["r²SCAN+rVV10 relaxation in a fixed cell, 11 runs (56 atoms, 75 k-points): from 28 s (5 steps) to 2.7 min (6 steps) on 16 vCPUs, summing to 18 min.", "r²SCAN+rVV10 single point with band energies, 3 runs (56 atoms, 18 k-points, bands at 62 k-points): 12 to 24 s each on 16 vCPUs, summing to 58 s.", "Together these used 5.2 vCPU-hours."]}}